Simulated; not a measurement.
{"formula": "Sc3PdAu2In3", "space_group": "P-62m", "property": "phonon spectrum", "method": {"name": "harmonic phonons by finite displacements in r²SCAN", "program": "The DFT code for the forces and phonopy 4.13 for the interpolation, with our own scripts for the force constants and sums", "known_error": "In our tests on crystals that r²SCAN makes metals without moments, the entropy at 298 K was typically 2% from the measured one and at worst 13% too low (13 crystals), the highest optical frequency at Γ, without any longitudinal shift, typically 4% and at worst 14% (14), and the zone's boundary wasn't tested."}, "notes": ["The force constants are from frozen waves at 6 distinct wavevectors, on a superlattice that is at least 14 Å across. The softest waves were calculated again with more k-points.", "The electrons are smeared by 0.15 eV, which weakens any anomaly that comes from the Fermi surface.", "The sums over the modes are given whether or not the crystal survives to each temperature, and leave out anharmonicity, thermal expansion and the electrons' part.", "The k-points can move a metal's low modes far: in our tests a denser mesh raised one by half in one metal, and made a large imaginary one real in another.", "An instability that the Fermi surface causes between the calculated wavevectors could be missed, as could a weak one to a uniform strain.", "The Debye temperature is that of a Debye spectrum with the same mean frequency, and can lie far from the usual one, which rests on the sound waves.", "The dispersion's lines are in the reciprocal axes of the conventional cell, and run from Γ up to the wave that doubles the primitive cell. A point with * is interpolated, which is least sure for the lowest branches, and can make a real mode imaginary.", "The values leave out spin–orbit coupling."], "values": {"has_imaginary_modes": false, "highest_frequency_cm-1": 244, "optical_frequencies_at_gamma_cm-1": [74, 76, 76, 78, 98, 107, 107, 109, 109, 117, 140, 140, 165, 165, 168, 168, 169, 176, 176, 183, 202, 202, 205, 211], "frequencies_at_zone_boundary_cm-1": {"A": [18, 60, 63, 63, 63, 76, 76, 92, 92, 128, 128, 131, 131, 145, 145, 150, 150, 165, 166, 166, 175, 194, 194, 196, 218, 218, 244], "L": [25, 38, 50, 65, 68, 74, 79, 87, 97, 101, 127, 127, 143, 146, 148, 149, 158, 161, 168, 170, 176, 188, 193, 194, 216, 225, 238], "M": [49, 59, 59, 60, 70, 74, 87, 96, 100, 104, 107, 112, 119, 127, 150, 156, 163, 167, 170, 173, 176, 178, 189, 193, 202, 209, 209]}, "dispersion_cm-1": {"(ζ, 0, 0)": {"ζ = 0": [0, 0, 0, 74, 76, 76, 78, 98, 107, 107, 109, 109, 117, 140, 140, 165, 165, 168, 168, 169, 176, 176, 183, 202, 202, 205, 211], "ζ = 1/4*": [30, 33, 53, 70, 72, 74, 76, 99, 104, 107, 107, 108, 125, 134, 139, 164, 167, 169, 171, 171, 173, 176, 181, 201, 204, 207, 208], "ζ = 1/2": [49, 59, 59, 60, 70, 74, 87, 96, 100, 104, 107, 112, 119, 127, 150, 156, 163, 167, 170, 173, 176, 178, 189, 193, 202, 209, 209]}, "(ζ, ζ, 0)": {"ζ = 0": [0, 0, 0, 74, 76, 76, 78, 98, 107, 107, 109, 109, 117, 140, 140, 165, 165, 168, 168, 169, 176, 176, 183, 202, 202, 205, 211], "ζ = 1/3*": [58, 58, 61, 64, 64, 67, 96, 98, 98, 105, 105, 117, 117, 121, 150, 159, 159, 164, 171, 171, 178, 186, 186, 188, 204, 209, 209], "ζ = 1/2": [49, 59, 59, 60, 70, 74, 87, 96, 100, 104, 107, 112, 119, 127, 150, 156, 163, 167, 170, 173, 176, 178, 189, 193, 202, 209, 209]}, "(0, 0, ζ)": {"ζ = 0": [0, 0, 0, 74, 76, 76, 78, 98, 107, 107, 109, 109, 117, 140, 140, 165, 165, 168, 168, 169, 176, 176, 183, 202, 202, 205, 211], "ζ = 1/4": [57, 57, 57, 60, 68, 74, 74, 95, 95, 112, 120, 120, 123, 135, 135, 166, 166, 167, 170, 170, 195, 195, 195, 199, 201, 201, 223], "ζ = 1/2": [18, 60, 63, 63, 63, 76, 76, 92, 92, 128, 128, 131, 131, 145, 145, 150, 150, 165, 166, 166, 175, 194, 194, 196, 218, 218, 244]}}, "density_of_states": {"bin_width_cm-1": 20, "percent_of_modes": [0, 2, 7, 15, 8, 8, 12, 5, 18, 12, 10, 2, 0]}, "mean_frequency_cm-1": 133, "mean_frequency_by_element_cm-1": {"Sc": 176, "Pd": 132, "Au": 84, "In": 124}, "debye_temperature_of_the_mean_frequency_K": 256, "widest_gap_cm-1": 0, "zero_point_energy_meV_per_atom": 24.8, "vibrational_free_energy_meV_per_atom": {"50 K": 24, "100 K": 19, "200 K": -5, "298 K": -41, "600 K": -192, "1000 K": -453}, "vibrational_entropy_J_per_K_mol_atoms": {"50 K": 5.4, "100 K": 15.2, "200 K": 29.7, "298 K": 39.0, "600 K": 56.1, "1000 K": 68.8}, "isochoric_heat_capacity_J_per_K_mol_atoms": {"50 K": 9.7, "100 K": 18.2, "200 K": 22.9, "298 K": 24.0, "600 K": 24.7, "1000 K": 24.9}, "isochoric_specific_heat_at_298_K_J_per_g_K": 0.22, "mean_on_site_force_constant_N_per_m": {"Sc": 86, "Pd": 127, "Au": 96, "In": 119}, "rms_displacement_along_one_axis_at_298_K_Å": {"Sc": 0.092, "Pd": 0.092, "Au": 0.097, "In": 0.087}, "rms_displacement_along_one_axis_at_0_K_Å": {"Sc": 0.048, "Pd": 0.039, "Au": 0.035, "In": 0.038}, "rms_displacement_by_axis_at_298_K_Å": {"Sc": {"c": 0.082, "perpendicular to c": 0.096}, "Pd": {"c": 0.098, "perpendicular to c": 0.089}, "Au": {"c": 0.126, "perpendicular to c": 0.078}, "In": {"c": 0.097, "perpendicular to c": 0.082}}}, "structure": {"cell": {"a": 7.681, "c": 3.505}, "sites": [["Sc", "3f", 0.3947, 0, 0], ["Pd", "1a", 0, 0, 0], ["Au", "2d", "1/3", "2/3", 0.5], ["In", "3g", 0.7304, 0, 0.5]], "relaxed_in": "r²SCAN", "starting_structure": "a calculated one from the Open Quantum Materials Database"}, "ground_state": {"method": "r²SCAN", "program": "dft", "energy_above_hull_meV_per_atom": 0, "magnetic_order": "none"}, "notes_on_the_results": {"notes": ["The zone's boundary is listed only where a wave doubles the cell. The softest mode there has 91% of its kinetic energy on Au, and moves the atoms mostly along c. Au moves furthest.", "The spectrum has no gap wider than 6 cm⁻¹."]}, "run_times": {"this_property": ["r²SCAN single point (9 atoms, 768 k-points): 53 s on 4 vCPUs (Intel Xeon).", "r²SCAN single point, 43 runs: from 31 s (9 atoms, 2,000 k-points) to 21 min (36 atoms, 192 k-points) on 16 vCPUs (Intel Xeon), summing to 2.8 h.", "phonopy, phonon spectrum and thermal properties from given force constants (9 atoms): 2 s on 4 vCPUs (Intel Xeon).", "phonopy, phonon density of states from given force constants (9 atoms): 1 s on 4 vCPUs (Intel Xeon).", "phonopy, phonon dispersion from given force constants (9 atoms): 1 s on 4 vCPUs (Intel Xeon).", "Together these used 45 vCPU-hours."]}}